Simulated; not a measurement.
{"formula": "Nb2Rh2GaSb", "space_group": "I-42d", "property": "Seebeck coefficient against doping and temperature", "of": {"carriers": "holes"}, "method": {"name": "Boltzmann equation at a constant relaxation time, on r²SCAN's bands with spin–orbit coupling", "program": "The DFT code and BoltzTraP2 26.3.1", "known_error": "In our tests on 18 doped crystals with gaps under 1 eV in r²SCAN, it missed 76 measured coefficients by 24 μV/K in the median, and nine in ten by under 100."}, "notes": ["BoltzTraP2 interpolated the bands from 121 k-points that symmetry leaves distinct, and misses further points near the edges by about 1 meV.", "In an intermetallic compound of a transition metal, HSE06 can make the gap far too wide.", "The undoped values hang on the gap, and the coefficient above all on the assumption that electrons and holes have the same relaxation time. At 300 K they hold only for a perfect crystal, since a real one's defects can outnumber so few carriers.", "Each mass is that of one parabolic band with as many holes and the same conductivity or Seebeck coefficient. Those are of the holes alone, and count the undoped crystal's own among them.", "The values without an axis are for grains of all orientations side by side.", "While one sign of carrier conducts, the coefficient depends on how the relaxation time changes with energy, and not on its length. The second set of values has scattering in proportion to the density of states, which in doped crystals missed measurements by more, nearly always falling short, and sometimes had the wrong sign.", "Doping only moves the Fermi level in the static crystal's bands, which is crude at 10²¹ per cm³. Phonon drag and polarons are left out, and whether the crystal can be so doped or so heated isn't calculated.", "The remaining notes are on the crystal's structure and ground state.", "In an intermetallic compound, boride, carbide or silicide of a transition metal, the gap in r²SCAN can be too wide as well as too narrow."], "caution": "Some of these results are doubtful; see the notes after them.", "structure": {"cell": {"a": 6.069, "c": 12.111}, "sites": [["Nb", "8c", 0, 0, 0.2441], ["Rh", "8d", 0.2461, 0.25, 0.125], ["Ga", "4a", 0, 0, 0], ["Sb", "4b", 0, 0, 0.5]], "relaxed_in": "r²SCAN", "starting_structure": "a calculated one from the Open Quantum Materials Database"}, "values": {"net_doping_per_cm3": [1e+18, 1e+19, 1e+20, 1e+21], "seebeck_coefficient_microvolt_per_K": {"300 K": [479, 284, 118, 56], "600 K": [400, 393, 213, 103], "900 K": [-115, 218, 291, 148]}, "seebeck_coefficient_with_scattering_by_density_of_states_microvolt_per_K": {"300 K": [416, 224, 67, -21], "600 K": [210, 310, 130, -8], "900 K": [-215, 29, 186, 31]}, "seebeck_coefficient_by_axis_microvolt_per_K": {"a": {"300 K": [479, 284, 117, 50], "600 K": [415, 389, 209, 95], "900 K": [-94, 231, 285, 140]}, "c": {"300 K": [482, 288, 124, 89], "600 K": [302, 417, 245, 142], "900 K": [-202, 150, 330, 183]}}, "conductivity_over_relaxation_time_1e18_per_ohm_m_s": {"300 K": [0.055, 0.54, 4.9, 31], "600 K": [0.056, 0.43, 4.0, 25], "900 K": [0.41, 0.45, 2.8, 19]}, "conductivity_over_relaxation_time_by_axis_1e18_per_ohm_m_s": {"a": {"300 K": [0.073, 0.72, 6.5, 38], "600 K": [0.072, 0.57, 5.2, 31], "900 K": [0.49, 0.57, 3.5, 24]}, "c": {"300 K": [0.018, 0.18, 1.7, 15], "600 K": [0.022, 0.16, 1.5, 13], "900 K": [0.24, 0.22, 1.2, 10]}}, "undoped_seebeck_coefficient_microvolt_per_K": {"300 K": -258, "600 K": -163, "900 K": -156}, "undoped_seebeck_coefficient_with_scattering_by_density_of_states_microvolt_per_K": {"300 K": -605, "600 K": -299, "900 K": -234}, "undoped_seebeck_coefficient_by_axis_microvolt_per_K": {"a": {"300 K": -218, "600 K": -126, "900 K": -136}, "c": {"300 K": -494, "600 K": -327, "900 K": -235}}, "undoped_conductivity_over_relaxation_time_1e18_per_ohm_m_s": {"300 K": 8.6e-05, "600 K": 0.04, "900 K": 0.42}, "undoped_conductivity_over_relaxation_time_by_axis_1e18_per_ohm_m_s": {"a": {"300 K": 0.00011, "600 K": 0.049, "900 K": 0.51}, "c": {"300 K": 3.8e-05, "600 K": 0.022, "900 K": 0.25}}, "undoped_carriers_of_each_sign_per_cm3": {"300 K": 570000000000000.0, "600 K": 3.3e+17, "900 K": 4.4e+18}, "fermi_level_below_the_valence_band_top_eV": {"300 K": [-0.08, -0.01, 0.08, 0.26], "600 K": [-0.22, -0.1, 0.03, 0.22], "900 K": [-0.29, -0.22, -0.05, 0.16]}, "conductivity_mass_in_electron_masses": {"300 K": [0.52, 0.52, 0.58, 0.92], "600 K": [0.65, 0.65, 0.71, 1.1], "900 K": [0.97, 0.97, 1.0, 1.5]}, "seebeck_mass_in_electron_masses": {"300 K": [0.89, 0.9, 0.95, 1.9], "600 K": [1.1, 1.1, 1.2, 1.9], "900 K": [1.5, 1.5, 1.5, 2.0]}, "highest_power_factor_over_relaxation_time_1e10_W_per_m_K2_s": {"300 K": 9.7, "600 K": 27, "900 K": 42}, "doping_at_that_power_factor_per_cm3": {"300 K": 1e+21, "600 K": 1e+21, "900 K": 1e+21}, "seebeck_coefficient_at_that_power_factor_microvolt_per_K": {"300 K": 56, "600 K": 103, "900 K": 148}, "with_a_coefficient_of_at_least_100_microvolt_per_K": {"highest_power_factor_over_relaxation_time_1e10_W_per_m_K2_s": {"300 K": 6.8}, "doping_at_that_power_factor_per_cm3": {"300 K": 8e+19}, "seebeck_coefficient_at_that_power_factor_microvolt_per_K": {"300 K": 131}}, "gap_of_these_bands_eV": 0.51}, "ground_state": {"method": "r²SCAN", "program": "dft", "energy_above_hull_meV_per_atom": 3, "magnetic_order": "none"}, "notes_on_the_results": {"notes": ["The undoped crystal's own electrons and holes change the coefficient by 10 μV/K or more up to 10¹⁸ per cm³ at 600 K and up to 10¹⁹ at 900 K, and the second set's often at heavier doping and lower temperature too. Those values, of which some even have their sign reversed, hang on the gap, and on giving electrons and holes the same relaxation time. HSE06 gives these bands a gap of 0.91 eV.", "The bands have a gap of 0.51 eV, against a gap of 0.51 eV without spin–orbit coupling.", "Within 0.3 eV of their top, the valence bands have maxima at Γ (one valley, shared by 2 bands).", "The highest power factor is sought among the dopings of 10¹⁷ to 10²¹ per cm³ that give the coefficient the carriers' own sign, and leave the Fermi level within 0.5 eV of the gap. At 300, 600 and 900 K it is still rising at one of those limits. At 300 K its coefficient is under 100 μV/K in size, so the carriers' own conduction of heat would leave a poor thermoelectric."]}, "run_times": {"this_property": ["r²SCAN+SOC single point with band energies, 4 runs (12 atoms, 75 k-points): from 15 s (bands at 9 k-points) to 42 s (bands at 68 k-points) on 16 vCPUs (AMD EPYC), summing to 1.8 min.", "BoltzTraP2, band interpolation and Boltzmann transport (12 atoms, 30 bands, 121 irreducible k-points): 16 s on 4 vCPUs (AMD EPYC).", "BoltzTraP2, band interpolation and search for valleys (12 atoms, 30 bands, 121 irreducible k-points): 9 s on 4 vCPUs (AMD EPYC).", "Together these used 30 vCPU-minutes."]}}